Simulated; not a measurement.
{"film": "NiSi2", "face": "NiSi₂(111)", "precursor": "NiCp(NO)", "co_reactants": ["SiCl4", "H2"], "abbreviations": {"CpH": "cyclopentadiene, C5H6", "Cp": "cyclopentadienyl, C5H5"}, "about": "A calculated cycle of thermal atomic layer deposition (ALD), in growth on one face of the film itself, so it says nothing of nucleation on another material. Its values are calculated, and use a measurement only where they say so. The precursor and the process may never have been tried, and volatility wasn't calculated. * marks an adsorbed species, (g) a gas and (s) a solid. Formulas show which atoms are joined, and no multiple bonds.", "caveat": "In rev-vdW-DF2's tests of this slab with Cl, CO and an adatom, a finer k-mesh than the energies' moved an energy of adsorption by up to 0.02 eV (2.5%), a wider cell (where the site was the same) by 0.009 eV (1.1%), and more held layers by 0.01 eV (1.2%), where the percentages are of those energies' mean size.", "series": ["Thermal ALD on NiSi₂(111) with SiCl4 and then H2, in which the metal's precursor changes", "Thermal ALD on NiSi₂(111) from NiCp(NO), in which the co-reactant changes", "Thermal ALD from NiCp(NO) and SiCl4 and then H2, in which the film or its face changes"], "conditions": "NiCp(NO) at 10 Pa for 2 s, then SiCl4 at 100 Pa for 10 s, then H2 at 100 Pa for 10 s, each followed by 5 s in vacuum.", "method": {"slab": "The slab was cut from the crystal at rev-vdW-DF2's lattice (a = 5.437 Å), and is 10.9 Å thick, with its lowest 50% of atoms held and Si outermost. In rev-vdW-DF2 it had the lowest surface energy of 18 endings of 9 low-index faces that aren't polar, each in its smallest cell, at chemical potentials midway between those of the film's equilibria with its two neighbouring solids.", "dft": "Plane-wave PAW DFT in our DFT code. Each adsorbed fragment and each step was calculated alone on a slab about 11 to 14 Å wide. Learned potentials proposed poses and paths, and rev-vdW-DF2 gave the structures and the adsorbates' harmonic vibrations. r²SCAN+rVV10, optB88-vdW and RPBE are single points on those. optB88-vdW is close kin to rev-vdW-DF2, so their agreement shows little. RPBE has no dispersion, and can leave a molecule unbound on those structures, which acts as a false barrier to its landing, so its kinetics means little for bulky precursors.", "network": "The steps were listed by rule: the loss of each ligand, the scissions of small fragments, chosen transfers of H and of ligands, and the ways to volatile products. A step outside that list may be faster. A metal complex or silane that any of our cycles doses is taken only in the pose in which it lands, even where a step makes it on the face. Some have a form that is lower by 0.2 to about 2 eV, so such a step can be far too slow. A larger ligand breaks down only by the one or two routes that a rough search with the learned potential PET-MAD found easiest, and takes H in one order. That choice matters: for one Ru precursor, adding other cycles' carbon fragments cut the growth 7 to 600 times, and the precursor's own deposition thousands of times.", "rates": "Harmonic transition-state theory, on the adsorbates' own modes less a saddle's lowest, with those under 50 cm⁻¹ raised to that, and ideal gases with their full entropy. There's no tunnelling, and equivalent paths count once. Diffusion and a molecule's landing in its adsorbed state are assumed to have no barrier. An atom joins or leaves a solid, with no barrier, as a bare adatom. On a flat face a lone one usually lies well above the solid, so the last ligand may leave more easily at a real step or island. A metal atom can also do so with one of the face's O, as at a kink, and in a further run with one halogen. Either can give etching, which may or may not be real. Where DFT's layers of a compound film's own elements, or of Al or Zn, gather into islands, atoms also pass straight between those and the solids, which can speed etching as well as growth, though a step's values are a lone adatom's. Other atoms first have to leave theirs.", "simulation": "Our own mean-field rate equations, with 15 sites a nm² and nothing fitted to measurements, ran from the clean face for up to 100 cycles. Residues can go on building up for thousands, so even a growth that isn't marked as still changing may later fall, or stop. By-products never return, one with a metal, Si or B but no C or H leaves no faster than its vapour pressure in that functional allows (where it isn't also a reactant, and the calculated solids and 100 Pa of O2 can make it up; RPBE's is often many powers of ten above the others', and can give false etching), and the face keeps its structure. In a cycle, residues stay on top and block the face, and a solid that their chemical potentials favour is only noted. The precursor was also run by itself, on the steps that all its cycles on this face share, and once more with its metal's carbides, nitrides, oxides and phosphides free to grow and one atomic layer of the film within reach. Any carbon of its own can also become graphite, with no barrier, in a third such run, and in no other. In those three its own O, and its N except on a nitride, are crowded as its other fragments are. No other solid has a surface of its own, so the model can miss the growth of an oxide that ends a real window. The cycles ended sooner only where they repeated exactly, or were very slow to integrate. Any others are marked as still changing if their deposit varied by over 5% plus 0.005 atoms a nm² in the last 30, unless they swing. A swing's mean can depend on the time steps. The metal and each calculated compound of the film's two elements can grow, with no barrier to nucleation or to mixing, though a bare metal atom reaches a compound only through its pure solid, and one atomic layer of the earlier film can react in each cycle, or in the whole of a reactant's run by itself. Many windows rest on that depth. Si or B that nothing takes up stays adsorbed, so its dose limits itself by assumption. Bare foreign adatoms that are under 1e-20 a site name no solid, unless the face also holds islands of them, or bare carbon chains.", "crowding": "A fragment's binding weakens as in DFT's layers of it, or of one with the same two or more atoms other than H, and steeply beyond the densest, which a small cell can make too sharp for a large ligand. Any other, and NH3, is raised by the layer's spreading pressure times its van der Waals footprint, and if it's volatile by at most its binding. Any attraction in DFT's layers is left out, unless single atoms gather into islands. A gas with a calculated vapour pressure counts as volatile above 1e-4 Pa, a sharp switch that can itself start or stop the growth. Only this cycle's own layers lend their curves, so another cycle on this face may crowd the same fragment differently. A molecule that may lie on top of the layer takes almost no room, so one that evaporates slowly can pile up past a layer. A metal complex's saddle is raised as its reactants are, and any other by the mean of its two sides. There are no hydrogen bonds between unlike species, so NH3 and H2O are hindered too much. In 5678 of our rev-vdW-DF2 calculations of a fragment or a saddle in a layer of another, made after this rule was chosen, the mean rise was 0.52 eV, and 0.80 eV by this rule, whose mean error was 0.50 eV (77% of the rises' mean size). 40% of those layers were of O, CO, Cl or F, and 75% on pure metals. A full layer can jam, since a step's products need their whole size in it, which can give a false lack of growth. Growth can be very sensitive to those sizes: making one residue 7% smaller cut one cycle's a hundredfold, and giving fragments that differ only in H their own sizes, in place of one, moved some onsets by over 200 K, in several functionals alike. The model also assumes that H crowds only H, that bare metal atoms crowd only each other, that a co-reactant's own O, N, halogen, Si, B, Al or Zn species crowd only each other (but for O beside a halide or oxide precursor), and that all the rest crowd each other. In DFT's layers those groups do crowd each other. The assumption stands in for a real layer's defects and for reactions on top of it, so the groups' amounts can add up to more than a real face holds. One further run has a single group. Where a layer was calculated in two cells, and its lone fragment binds more strongly in the wider one than in the narrower, that gain is left out, as is any smaller repulsion."}, "checks_against_measurements": ["This model missed our pass mark against published processes (70% of each outcome right, and temperatures within 50 K, better than guessing their median and 75% in order). So did an earlier version, whose cases guided its changes. It ran at its own doses, on flat faces, and is fitted to no case, but wasn't built blind to any. Growth counted, self-limited or not, at any temperature that the paper tried, unless one foreign solid stayed favoured. The figures are rev-vdW-DF2's. Its new cases are too few for a pass. Of 6 processes that grew the metal, it grew it in 3, but all of those are just old cases with one more dose. In 6 that grew an oxide or a nitride, it grew no metal, but nothing else either. For 7 precursors, its temperatures of decomposition were a mean 219 K from the published ones (42% of the absolute temperature; +162 K with its sign), or 120 K (23%; +40 K) if their carbon can become graphite, against 85 K for guessing their median. Many of the published ones are only upper bounds, and one is disputed. On the old cases, which are no test of the changes, it grew the metal in 19 of the 24 that did (RPBE in 4, and rev-vdW-DF2 in 2 if every adsorbate crowds every other), and wrongly in 3 of the 11 that didn't. It was off by 78 K (16%; +58 K) in 18 lowest reported temperatures of growth, against 47 K for guessing, and by 267 K (50%; +255 K) in 8 of decomposition, or 126 K (24%; +37 K) with graphite, against 86 K. Temperatures outside 50 to 650 °C count as those ends, and without graphite 9 of the 15 precursors didn't decompose below 650 °C. Most of the processes that grew the metal burn the ligands of Ru, Rh or Ir, and none confirms the model's growth from a chloride, or of a silicide or an aluminide.", "Against the tabulated enthalpies of 26 whole reactions of 12 precursors (halides, carbonyls and RuO₄), for each molecule of precursor, the mean absolute error was 1.57 eV (47% of the mean size) in rev-vdW-DF2, 1.59 (47%) in r²SCAN+rVV10, 1.94 (57%) in optB88-vdW and 1.76 (52%) in RPBE. Every one was too far uphill in every method, so the methods' spread doesn't show this error. VASP repeated three of them in all but RPBE, and was a further 0.05 to 0.36 eV uphill (2% to 13% of the error). In rev-vdW-DF2, 93 differences between them of over 0.3 eV (5.1 on average) were 15% off, and 95% had the right sign. So rev-vdW-DF2 missed our pass mark (0.5 eV and 15%). For 3 that burn two precursors' ligands, the mean absolute error was 5.53 eV (8.9% of the mean size) in rev-vdW-DF2, 4.46 (7.1%) in r²SCAN+rVV10, 5.67 (9.1%) in optB88-vdW and 4.88 (7.8%) in RPBE. So rev-vdW-DF2 missed our pass mark (the same).", "Against 15 barriers of small molecules on Ru, Rh, Ir and NiAl, derived from measurements (three are those of functionals that match molecular beams, one of them RPBE), the mean absolute error was 0.41 eV (46% of the mean size) in rev-vdW-DF2, 0.50 (55%) in r²SCAN+rVV10, 0.35 (39%) in optB88-vdW and 0.16 (18%) in RPBE. On average rev-vdW-DF2 put the 7 from the gas 0.56 eV (77%) too low, the 5 splittings on the surface 0.29 eV (31%) too low and the 3 recombinations 0.28 eV (22%) too high. In rev-vdW-DF2, 29 differences between them of over 0.2 eV (0.87 on average) were 58% off, and 86% had the right sign. So rev-vdW-DF2 missed our pass mark (0.2 eV and 25%, with differences under 50% off and 85% right in sign). RPBE met it. Trends between faces are barely tested. No measured case had a halogen, a precursor or a large ligand, or was on Mo or a silicide.", "Against 9 binding energies of H, O and small molecules on Ru, Rh and Ir, derived from measurements, the mean absolute error was 0.33 eV (29% of the mean size) in rev-vdW-DF2, 0.49 (43%) in r²SCAN+rVV10, 0.33 (29%) in optB88-vdW and 0.29 (25%) in RPBE. In rev-vdW-DF2, all of them were too strong. RPBE's error is mostly that of NH₃ and two alkanes, which it binds too weakly or not at all. In rev-vdW-DF2, 7 differences between them of over 0.2 eV (0.61 on average) were 25% off, and 100% had the right sign. So rev-vdW-DF2 missed our pass mark (0.2 eV and 25%, with differences under 50% off and 85% right in sign). Trends between faces are barely tested. No measured case had a halogen, a precursor or a large ligand, or was on Mo or a compound."], "this_network": {"fragments": 94, "steps": {"with a saddle": 131, "with no saddle on their lowest proposed path": 3, "with an estimated top": 1, "dropped, since a fragment of theirs falls apart by itself": 2}, "layers": 24}, "how_steps_are_given": "Each functional's list is the reaction energy and the barrier (electronic, in eV), and log10 of the rate constant per second at 200, 300 and 400 °C. All are for the bare face, and count from reactants that lie apart, so crowding changes them. A rate is the constant times each reactant's coverage, and a landing's is for one site at its dose's pressure. The bonds and the prefactor are rev-vdW-DF2's, and the prefactor goes with the electronic barrier at 300 °C. The lists of fastest steps rank only scissions, chosen transfers and desorption, and not additions or most other reverse steps, which may be faster.", "cycle": {"simulation": "rev-vdW-DF2's at 475 °C", "outcome": "self-limited growth, off the film's composition, with solid SiO2 favoured", "its last cycle's balance for each Ni atom, to two figures, without traces but with side reactions, which an endless supply of gas can make huge": "NiCp(NO)(g) + 8.6 SiCl4(g) + 12 H2(g) → 0.014 Ni3Si2(s) + 0.47 Ni2Si(s) + 0.95 CpH(g) + 8.1 SiCl2(g) + 18 HCl(g) + 0.97 NH3(g) + 0.97 H2O(g)", "route": "One closed route along that cycle's net flows, for one unit of Ni2Si. Others run beside it, so its net reaction needn't be the balance.", "net": {"reaction": "2 NiCp(NO)(g) + SiCl4(g) + 8 H2(g) → Ni2Si(s) + 2 CpH(g) + 4 HCl(g) + 2 NH3(g) + 2 H2O(g)", "electronic energy, and free energy at 200, 300 and 400 °C with each gas at 1 bar, in eV": {"rev-vdW-DF2": [-5.05, -4.1, -4.12, -4.11], "r²SCAN+rVV10": [-5.72, -4.77, -4.79, -4.79], "optB88-vdW": [-4.64, -3.68, -3.7, -3.7], "RPBE": [-4.99, -4.04, -4.06, -4.06]}, "agreement": "The functionals agree on the sign at 300 °C, where they differ by up to 1.09 eV, or 26% of its mean size.", "by_other_methods": {"about": "Enthalpy at 298 K, partly from measurement. The gases and the solid's free atoms are in each method, in Gaussians, with rev-vdW-DF2's vibrations. The atoms condense by their elements' measured enthalpies of sublimation (CRC Handbook, 2000), and a compound forms from its elements in rev-vdW-DF2. It has no spin–orbit coupling, whose lowering of a heavy atom would put deposition further downhill. No rate or simulation uses it. Against the tabulated enthalpies of 12 reductions of gaseous halides and oxides by H₂, the mean absolute error was 0.46 eV (20% of the mean size) in ωB97M-V, 0.55 (23%) in ωB97M(2) and 0.35 (15%) in CCSD(T). So ωB97M-V missed our pass mark (0.5 eV and 15%). On the 26 reactions by which the slabs' methods were checked, the mean absolute error was 0.72 eV (21% of the mean size) in ωB97M-V, 0.85 (25%) in ωB97M(2) and 0.32 (9.4%) in CCSD(T). On the 3 that burn ligands, the mean absolute error was 1.68 eV (2.7% of the mean size) in ωB97M-V, 1.68 (2.7%) in ωB97M(2) and 0.32 (2.1%) in CCSD(T) (on the 1 that gave a value). No scored case had Rh or Ir. The double hybrid ωB97M(2) can break down on Ni and Co complexes: it gives 4.0 eV for Ni(CO)4 → Ni + 4 CO, over twice CCSD(T)'s 1.9. No scored case had Co.", "enthalpy_at_25_°C_eV": {"CCSD(T)": -5.01, "ωB97M-V": -7.76, "ωB97M(2)": -4.02}}}, "doses": [{"dose": "NiCp(NO)", "sum": "1/2 Ni3Si2(s) + 2 NiCp(NO)(g) → Ni2Si(s) + 3/2 Ni* + CpH(g) + cyclo[CCHCHCHCH]* + 2 N* + 2 O*", "steps": [{"step": "NiCp(NO)(g) → NiCp(NO)*", "times": "2", "rev-vdW-DF2": [-1.54, 0.0, 3.8, 3.8, 3.7], "r²SCAN+rVV10": [-1.83, 0.0, 3.8, 3.8, 3.7], "optB88-vdW": [-1.71, 0.0, 3.8, 3.8, 3.7], "RPBE": [-0.19, 0.0, 1.1, 0.9, 0.8]}, {"step": "NiCp(NO)* → Ni(NO)* + (Cp)*", "times": "2", "rev-vdW-DF2": [0.02, 0.23, 10.9, 11.3, 11.6], "r²SCAN+rVV10": [0.13, 0.38, 9.4, 10.1, 10.6], "optB88-vdW": [0.14, 0.29, 10.4, 10.9, 11.3], "RPBE": [-0.3, 0.17, 11.6, 11.9, 12.1], "bonds_at_the_saddle": "Ni–C 2.22 Å", "log10_prefactor": 13.4}, {"step": "(Cp)* → cyclo[CCHCHCHCH]* + H*", "rev-vdW-DF2": [0.08, 1.33, -0.6, 1.6, 3.2], "r²SCAN+rVV10": [-0.07, 1.25, 0.2, 2.3, 3.7], "optB88-vdW": [0.13, 1.44, -1.8, 0.6, 2.3], "RPBE": [0.25, 1.5, -2.4, 0.1, 1.9], "bonds_at_the_saddle": "C–H 1.75 Å", "log10_prefactor": 13.3}, {"step": "(Cp)* + H* → CpH*", "rev-vdW-DF2": [-0.36, 0.89, 3.7, 5.2, 6.3], "r²SCAN+rVV10": [-0.34, 0.99, 2.6, 4.3, 5.6], "optB88-vdW": [-0.31, 0.96, 2.9, 4.6, 5.8], "RPBE": [-0.25, 0.92, 3.3, 4.9, 6.1], "bonds_at_the_saddle": "C–H 1.33 Å", "log10_prefactor": 13.0}, {"step": "CpH* → CpH(g)", "rev-vdW-DF2": [1.46, 1.46, 3.5, 6.1, 7.8], "r²SCAN+rVV10": [1.65, 1.65, 1.5, 4.4, 6.4], "optB88-vdW": [1.48, 1.48, 3.3, 5.9, 7.7], "RPBE": [0.45, 0.45, 13.0, 13.1, 13.1], "log10_prefactor": 18.9}, {"step": "Ni(NO)* → Ni* + NO*", "times": "2", "rev-vdW-DF2": [-0.19, 0.53, 6.1, 7.0, 7.6], "r²SCAN+rVV10": [-0.07, 0.66, 4.7, 5.8, 6.6], "optB88-vdW": [-0.36, 0.39, 7.6, 8.2, 8.7], "RPBE": [0.15, 0.79, 3.3, 4.7, 5.6], "bonds_at_the_saddle": "Ni–N 2.65 Å", "log10_prefactor": 11.6}, {"step": "2 Ni3Si2(s) → 3 Ni2Si(s) + Si*", "times": "1/4", "reaction_energy_eV": {"rev-vdW-DF2": 0.36, "r²SCAN+rVV10": 0.49, "optB88-vdW": 0.22, "RPBE": 0.26}}, {"step": "NO* → N* + O*", "times": "2", "rev-vdW-DF2": [-1.26, 0.35, 10.1, 10.7, 11.1], "r²SCAN+rVV10": [-1.3, 0.4, 9.6, 10.3, 10.8], "optB88-vdW": [-1.36, 0.35, 10.0, 10.7, 11.1], "RPBE": [-1.35, 0.37, 9.8, 10.5, 11.0], "bonds_at_the_saddle": "N–O 1.80 Å", "log10_prefactor": 13.8}, {"step": "Ni* → Ni(s)", "times": "1/2", "reaction_energy_eV": {"rev-vdW-DF2": 0.28, "r²SCAN+rVV10": 0.28, "optB88-vdW": 0.23, "RPBE": 0.4}}, {"step": "1/2 Ni(s) + Si* → 1/2 NiSi2(s)", "reaction_energy_eV": {"rev-vdW-DF2": -0.59, "r²SCAN+rVV10": -0.73, "optB88-vdW": -0.47, "RPBE": -0.49}}, {"step": "2/3 NiSi2(s) → 1/3 Ni2Si(s) + Si*", "times": "3/4", "reaction_energy_eV": {"rev-vdW-DF2": 0.22, "r²SCAN+rVV10": 0.38, "optB88-vdW": 0.13, "RPBE": 0.14}}]}, {"dose": "SiCl4", "sum": "3/2 Ni* + SiCl4(g) → 1/2 Ni3Si2(s) + 4 Cl*", "steps": [{"step": "SiCl4(g) → SiCl4*", "rev-vdW-DF2": [-0.4, 0.0, 4.8, 4.8, 4.7], "r²SCAN+rVV10": [-0.42, 0.0, 4.8, 4.8, 4.7], "optB88-vdW": [-0.52, 0.0, 4.8, 4.8, 4.7], "RPBE": [0.23, 0.23, -1.0, -0.3, 0.2]}, {"step": "SiCl4* → SiCl3* + Cl*", "rev-vdW-DF2": [-1.06, 0.61, 5.9, 7.0, 7.8], "r²SCAN+rVV10": [-1.16, 0.79, 4.0, 5.4, 6.4], "optB88-vdW": [-1.07, 0.62, 5.8, 7.0, 7.8], "RPBE": [-0.8, 1.05, 1.3, 3.2, 4.5], "bonds_at_the_saddle": "Si–Cl 2.27 Å", "log10_prefactor": 12.4}, {"step": "SiCl3* → SiCl2* + Cl*", "rev-vdW-DF2": [0.07, 0.85, 3.6, 5.1, 6.2], "r²SCAN+rVV10": [0.15, 1.01, 1.8, 3.7, 5.0], "optB88-vdW": [0.09, 0.93, 2.7, 4.4, 5.6], "RPBE": [0.03, 1.05, 1.4, 3.3, 4.7], "bonds_at_the_saddle": "Si–Cl 2.32 Å", "log10_prefactor": 12.6}, {"step": "SiCl2* → SiCl* + Cl*", "rev-vdW-DF2": [-0.21, 0.19, 10.7, 11.0, 11.2], "r²SCAN+rVV10": [-0.26, 0.22, 10.4, 10.8, 11.0], "optB88-vdW": [-0.19, 0.22, 10.3, 10.7, 11.0], "RPBE": [-0.19, 0.22, 10.3, 10.7, 11.0], "bonds_at_the_saddle": "Si–Cl 2.41 Å", "log10_prefactor": 12.7}, {"step": "SiCl* → Cl* + Si*", "rev-vdW-DF2": [-0.56, 0.34, 9.0, 9.7, 10.1], "r²SCAN+rVV10": [-0.58, 0.38, 8.5, 9.2, 9.7], "optB88-vdW": [-0.59, 0.35, 8.9, 9.5, 10.0], "RPBE": [-0.55, 0.43, 8.1, 8.9, 9.4], "bonds_at_the_saddle": "Si–Cl 3.57 Å", "log10_prefactor": 12.6}, {"step": "Ni* → Ni(s)", "times": "3/2", "values": "as above"}, {"step": "1/2 Ni(s) + Si* → 1/2 NiSi2(s)", "times": "3", "values": "as above"}, {"step": "3/4 NiSi2(s) → 1/4 Ni3Si2(s) + Si*", "times": "2", "reaction_energy_eV": {"rev-vdW-DF2": 0.2, "r²SCAN+rVV10": 0.36, "optB88-vdW": 0.12, "RPBE": 0.12}}]}, {"dose": "H2", "sum": "cyclo[CCHCHCHCH]* + 8 H2(g) + 4 Cl* + 2 N* + 2 O* → CpH(g) + 4 HCl(g) + 2 NH3(g) + 2 H2O(g)", "steps": [{"step": "H2(g) → H2*", "times": "8", "rev-vdW-DF2": [-0.05, 0.0, 5.8, 5.7, 5.7], "r²SCAN+rVV10": [-0.04, 0.0, 5.8, 5.7, 5.7], "optB88-vdW": [-0.06, 0.0, 5.8, 5.7, 5.7], "RPBE": [0.02, 0.02, 5.8, 5.7, 5.7]}, {"step": "H2* → 2 H*", "times": "8", "rev-vdW-DF2": [-0.52, 0.8, 1.8, 3.0, 3.9], "r²SCAN+rVV10": [-0.79, 0.79, 1.9, 3.2, 4.0], "optB88-vdW": [-0.54, 0.83, 1.5, 2.8, 3.7], "RPBE": [-0.45, 0.91, 0.6, 2.1, 3.1], "bonds_at_the_saddle": "H–H 1.08 Å", "log10_prefactor": 10.1}, {"step": "cyclo[CCHCHCHCH]* + H* → (Cp)*", "rev-vdW-DF2": [-0.08, 1.25, 0.3, 2.6, 4.2], "r²SCAN+rVV10": [0.07, 1.33, -0.5, 1.9, 3.6], "optB88-vdW": [-0.13, 1.31, -0.4, 2.0, 3.7], "RPBE": [-0.25, 1.25, 0.3, 2.5, 4.2], "bonds_at_the_saddle": "C–H 1.75 Å", "log10_prefactor": 13.6}, {"step": "(Cp)* + H* → CpH*", "values": "as above"}, {"step": "CpH* → CpH(g)", "values": "as above"}, {"step": "Cl* + H* → HCl*", "times": "4", "rev-vdW-DF2": [1.38, 1.63, -3.2, -0.4, 1.7], "r²SCAN+rVV10": [1.62, 1.89, -6.0, -2.6, -0.3], "optB88-vdW": [1.44, 1.69, -3.9, -0.9, 1.2], "RPBE": [1.24, 1.66, -3.6, -0.6, 1.4], "bonds_at_the_saddle": "Cl–H 1.53 Å", "log10_prefactor": 14.0}, {"step": "HCl* → HCl(g)", "times": "4", "rev-vdW-DF2": [0.2, 0.2, 12.0, 12.2, 12.3], "r²SCAN+rVV10": [0.2, 0.2, 12.0, 12.2, 12.3], "optB88-vdW": [0.23, 0.23, 11.7, 11.9, 12.1], "RPBE": [-0.01, 0.0, 13.0, 13.1, 13.1], "log10_prefactor": 13.9}, {"step": "H* + O* → OH*", "times": "8", "rev-vdW-DF2": [-0.78, 0.72, 5.7, 6.9, 7.8], "r²SCAN+rVV10": [-0.86, 0.81, 4.8, 6.1, 7.1], "optB88-vdW": [-0.68, 0.81, 4.7, 6.1, 7.1], "RPBE": [-0.75, 0.88, 4.0, 5.5, 6.6], "bonds_at_the_saddle": "O–H 1.48 Å", "log10_prefactor": 13.3}, {"step": "OH* + N* → NH* + O*", "times": "2", "rev-vdW-DF2": [0.07, 0.07, 11.8, 12.0, 12.2], "r²SCAN+rVV10": [0.1, 0.1, 11.4, 11.7, 11.9], "optB88-vdW": [0.07, 0.07, 11.7, 12.0, 12.1], "RPBE": [0.09, 0.09, 11.6, 11.8, 12.0], "bonds_at_the_saddle": "N–H 1.28 Å, H–O 1.25 Å", "log10_prefactor": 12.6}, {"step": "NH* + OH* → NH2* + O*", "times": "2", "rev-vdW-DF2": [-0.09, 0.15, 11.4, 11.5, 11.6], "r²SCAN+rVV10": [-0.2, 0.05, 12.5, 12.4, 12.3], "optB88-vdW": [-0.12, 0.2, 10.9, 11.1, 11.2], "RPBE": [-0.26, 0.21, 10.8, 11.0, 11.1], "bonds_at_the_saddle": "N–H 1.29 Å, H–O 1.24 Å", "log10_prefactor": 12.8}, {"step": "NH2* + OH* → NH3* + O*", "times": "2", "note": "Its lowest proposed path had no saddle. Any further barrier is the height of a pose on that path over the lowest one.", "rev-vdW-DF2": [1.05, 1.05, 0.9, 3.0, 4.5], "r²SCAN+rVV10": [1.22, 1.22, -0.9, 1.5, 3.3], "optB88-vdW": [1.05, 1.05, 0.9, 3.1, 4.6], "RPBE": [1.02, 1.02, 1.2, 3.3, 4.8], "log10_prefactor": 12.3}, {"step": "NH3* → NH3(g)", "times": "2", "rev-vdW-DF2": [0.78, 0.78, 8.1, 9.3, 10.1], "r²SCAN+rVV10": [0.95, 0.95, 6.2, 7.7, 8.8], "optB88-vdW": [0.75, 0.75, 8.3, 9.5, 10.3], "RPBE": [0.38, 0.38, 12.3, 12.8, 13.1], "log10_prefactor": 16.1}, {"step": "OH* + H* → H2O*", "times": "2", "rev-vdW-DF2": [1.16, 1.65, -4.2, -1.2, 0.8], "r²SCAN+rVV10": [1.35, 1.85, -6.3, -3.0, -0.6], "optB88-vdW": [1.26, 1.77, -5.5, -2.4, -0.1], "RPBE": [1.13, 1.73, -5.1, -2.0, 0.2], "bonds_at_the_saddle": "O–H 1.32 Å", "log10_prefactor": 13.2}, {"step": "H2O* → H2O(g)", "times": "2", "rev-vdW-DF2": [0.26, 0.26, 12.7, 13.0, 13.1], "r²SCAN+rVV10": [0.35, 0.35, 11.8, 12.2, 12.5], "optB88-vdW": [0.25, 0.25, 12.9, 13.1, 13.1], "RPBE": [-0.05, 0.0, 13.0, 13.1, 13.1], "log10_prefactor": 15.3}]}]}, "competing_reactions": {"fastest_steps_of_each_reactant_and_ligand": {"NiCp(NO)*": [{"step": "NiCp(NO)* → Ni(NO)* + (Cp)*", "values": "as above"}, {"step": "NiCp(NO)* → Ni(Cp)* + NO*", "rev-vdW-DF2": [-0.44, 0.45, 8.6, 9.4, 10.0], "r²SCAN+rVV10": [-0.25, 0.51, 8.0, 9.0, 9.6], "optB88-vdW": [-0.45, 0.55, 7.6, 8.6, 9.3], "RPBE": [-0.32, 0.41, 9.0, 9.8, 10.3], "bonds_at_the_saddle": "Ni–N 2.25 Å", "log10_prefactor": 13.4}, {"step": "NiCp(NO)* → NiCp(NO)(g)", "rev-vdW-DF2": [1.54, 1.54, 1.3, 4.1, 6.0], "r²SCAN+rVV10": [1.83, 1.83, -1.8, 1.5, 3.8], "optB88-vdW": [1.71, 1.71, -0.5, 2.6, 4.7], "RPBE": [0.19, 0.19, 13.0, 13.1, 13.1], "log10_prefactor": 17.7}], "SiCl4*": [{"step": "SiCl4* → SiCl4(g)", "rev-vdW-DF2": [0.4, 0.4, 12.0, 12.6, 12.9], "r²SCAN+rVV10": [0.42, 0.42, 11.8, 12.4, 12.8], "optB88-vdW": [0.52, 0.52, 10.8, 11.6, 12.1], "RPBE": [-0.23, 0.0, 13.0, 13.1, 13.1], "log10_prefactor": 16.1}, {"step": "SiCl4* → SiCl3* + Cl*", "values": "as above"}], "H2*": [{"step": "H2* → H2(g)", "rev-vdW-DF2": [0.05, 0.05, 11.3, 11.2, 11.1], "r²SCAN+rVV10": [0.04, 0.04, 11.4, 11.3, 11.2], "optB88-vdW": [0.06, 0.06, 11.1, 11.1, 11.0], "RPBE": [-0.02, 0.0, 12.0, 11.8, 11.6], "log10_prefactor": 11.6}, {"step": "H2* → 2 H*", "values": "as above"}], "(Cp)*": [{"step": "(Cp)* → cyclo[CCHCHCHCH]* + H*", "values": "as above"}, {"step": "(Cp)* → CHCHCHCHCH*", "rev-vdW-DF2": [0.44, 1.66, -4.8, -1.9, 0.2], "r²SCAN+rVV10": [0.29, 1.63, -4.4, -1.5, 0.5], "optB88-vdW": [0.39, 1.69, -5.1, -2.1, 0.0], "RPBE": [0.52, 1.88, -7.1, -3.8, -1.4], "bonds_at_the_saddle": "C–C 2.45 Å", "log10_prefactor": 12.8}], "NO*": [{"step": "NO* → N* + O*", "values": "as above"}, {"step": "NO* → NO(g)", "rev-vdW-DF2": [1.63, 1.63, 0.4, 3.3, 5.4], "r²SCAN+rVV10": [1.42, 1.42, 2.7, 5.2, 7.0], "optB88-vdW": [1.77, 1.77, -1.0, 2.2, 4.4], "RPBE": [0.96, 0.96, 7.6, 9.3, 10.4], "log10_prefactor": 17.7}]}, "the_precursor_alone": {"about": "One dose and purge of the precursor on the clean face at 400 °C, in rev-vdW-DF2's simulation.", "gases_given_off_less_taken_up_per_nm2": {"NiCp(NO)(g)": -3.6, "CpH(g)": 1.2, "NH3(g)": 0.0075}, "left_on_each_nm2": {"O*": 3.6, "N*": 3.6, "cyclo[CH(Si)CHCHCHCH]*": 1.3, "cyclo[CCHCHCHCH]*": 1.2, "Si*": 0.092}, "one_of_its_routes": "NiSi2(s) + NiCp(NO)(g) → 2 NiSi(s) + 1/2 CpH(g) + 1/2 cyclo[CCHCHCHCH]* + N* + O*", "steps": [{"step": "NiCp(NO)(g) → NiCp(NO)*", "values": "as above"}, {"step": "NiCp(NO)* → Ni(Cp)* + NO*", "values": "as above"}, {"step": "Ni(Cp)* → Ni* + (Cp)*", "rev-vdW-DF2": [0.28, 0.51, 7.8, 8.8, 9.4], "r²SCAN+rVV10": [0.31, 0.62, 6.7, 7.8, 8.6], "optB88-vdW": [0.23, 0.49, 8.0, 8.9, 9.5], "RPBE": [0.17, 0.51, 7.9, 8.8, 9.4], "bonds_at_the_saddle": "Ni–C 2.39 Å", "log10_prefactor": 13.2}, {"step": "(Cp)* → cyclo[CCHCHCHCH]* + H*", "times": "1/2", "values": "as above"}, {"step": "(Cp)* + H* → CpH*", "times": "1/2", "values": "as above"}, {"step": "CpH* → CpH(g)", "times": "1/2", "values": "as above"}, {"step": "NO* → N* + O*", "values": "as above"}, {"step": "Ni* → Ni(s)", "values": "as above"}, {"step": "NiSi2(s) → NiSi(s) + Si*", "times": "2", "reaction_energy_eV": {"rev-vdW-DF2": 0.1, "r²SCAN+rVV10": 0.3, "optB88-vdW": -0.01, "RPBE": 0.04}}, {"step": "1/2 Ni(s) + Si* → 1/2 NiSi2(s)", "times": "2", "values": "as above"}]}, "by_thermodynamics": {"about": "Each reactant's most favourable overall reaction by itself or with the film, whatever its rate, among the calculated solids and this network's gases, by rev-vdW-DF2's free energy at 300 °C.", "NiCp(NO)": {"reaction": "29/4 NiSi2(s) + NiCp(NO)(g) → 1/4 Si3N4(s) + 33/4 NiSi(s) + 1/2 SiO2(s) + 5 SiC(s) + 5/2 H2(g)", "electronic energy, and free energy at 200, 300 and 400 °C with each gas at 1 bar, in eV": {"rev-vdW-DF2": [-11.01, -11.57, -11.58, -11.6], "r²SCAN+rVV10": [-11.42, -11.98, -11.99, -12.01], "optB88-vdW": [-11.86, -12.43, -12.44, -12.45], "RPBE": [-8.03, -8.59, -8.6, -8.62]}, "agreement": "The functionals agree on the sign at 300 °C, where they differ by up to 3.84 eV, or 34% of its mean size."}, "SiCl4": "none", "H2": "none"}, "decomposition_in_the_gas": {"method": "Single points in Gaussian bases in our DFT code, on PBE0-D3(BJ) structures, for the single steps that a search with the learned potential OrbMol-v2 found likeliest. Saddles have transition-state theory's rates, and bonds that break without one a ceiling, from rejoining at every collision. The rates are for 10 Pa of the vapour in 100 Pa of N2, and are forward ones alone, so less is lost where the products rejoin. Surfaces, chains and routes of several steps aren't counted, and can be far faster. Against 5 measured rates of silanes' and aluminium alkyls' eliminations at high pressure, the rates were off by a mean factor of 18.1 in ωB97M-V, 19.8 in PBE0-D3(BJ) and 86.0 in r²SCAN-D4. As free-energy barriers, in ωB97M-V, 8 differences between them of over 0.2 eV (0.68 on average) were 29% off, and 100% had the right sign. So ωB97M-V missed our pass mark (tenfold, with differences under 50% off and 85% right in sign). No transition metal's rate was checked, nor the slowing at low pressure. These rates aren't in the simulation.", "NiCp(NO)": {"fastest_at_400_°C": "NiCp(NO) → NiCp + NO", "doubts": ["Some of these results are doubtful; see the notes after them."], "log10 of a ceiling on the calculated channels' forward rate per second at 200, 300 and 400 °C": {"ωB97M-V": [-5.5, -1.3, 1.3], "PBE0-D3(BJ)": [-10.2, -5.0, -1.4], "r²SCAN-D4": [-22.2, -14.8, -9.7], "ωB97M(2)": [-17.9, -11.3, -6.7], "CCSD(T)": [-17.3, -10.8, -6.3]}, "notes_on_the_results": {"doubts": ["ωB97M-V's energy of NiCp(NO) → NiCp + NO is 108 kJ/mol below CCSD(T)'s 351 (both electronic), so the main value is unsure."]}}, "SiCl4": {"fastest_at_400_°C": "SiCl4 → SiCl3 + Cl", "log10 of a ceiling on the calculated channels' forward rate per second at 200, 300 and 400 °C": {"ωB97M-V": [-33.7, -25.2, -19.3], "PBE0-D3(BJ)": [-31.8, -23.6, -18.0], "r²SCAN-D4": [-31.6, -23.5, -17.9], "ωB97M(2)": [-33.3, -24.9, -19.1], "CCSD(T)": [-32.7, -24.4, -18.6]}}, "H2": {"fastest_at_400_°C": "H2 → 2 H", "log10 of a ceiling on the calculated channels' forward rate per second at 200, 300 and 400 °C": {"ωB97M-V": [-39.8, -31.6, -25.8], "PBE0-D3(BJ)": [-38.0, -30.1, -24.5], "r²SCAN-D4": [-39.4, -31.3, -25.6], "ωB97M(2)": [-39.8, -31.6, -25.8], "CCSD(T)": [-40.2, -31.9, -26.1]}}}}, "simulated_growth": {"about": "Simulated every 25 °C. Growth is the metal's atoms a nm² in the last cycle, and counts from 0.15. It's unlimited, as in chemical vapour deposition, if it's over 30 or if a dose of the precursor by itself still deposits over a quarter as much after 200 to 1,900 s of it, on the shared steps, which lack any traps or routes that this cycle's add. That deposit may then still be changing, by tenfold or more. What one reactant deposits otherwise is named at about that share, and etching is a net loss of the metal. Such rates assume an endless supply of gas. Self-limited growth needn't be saturated, since the cycle may clear the residues that stop a reactant by itself. A window is where growth is self-limited, the metal's share of the deposit is within 9 at.% of the film's, the precursor doesn't go on depositing with its residues, and no foreign solid is named. One is named only if it's favoured at the end of every dose (in unlimited growth, of the precursor's), among the elements and the incomplete set of compounds, nearly all binary, that were calculated. The face also has to hold over one atom a nm² of each of its foreign elements, even if only in whole ligands, so a solid may be favoured within a window too. Of several, the one that gains most for each of its atoms is named, though another may be more stable. All four functionals put every checked deposition from a halide, a carbonyl or RuO4 too far uphill, by about half of its enthalpy's mean size, so a lack of growth, or etching, may be false even where they agree.", "doubt": "Any metal from the precursor by itself grows at this compound face's rates, though it would soon cover the face, so such growth may be false. The precursor's carbon has no sink in the model's main runs, so any that stays shuts the face, and limits the growth by assumption. A lack of deposition by the precursor alone, or a window's upper end, is therefore no sign that it's stable. In the other limit, if its carbon can also become graphite with no barrier, which may be too easy, the precursor alone still stops up to 650 °C in rev-vdW-DF2. Other residues, or fragments that don't reach bare C, can still shut the face, so that is no sign of stability either. Near or below the simulated amounts of N* and O*, DFT's layers rebuild the face or react, so their saturation is unsure, and a real face may go on reacting.", "rev-vdW-DF2": {"outcomes": {"50 to 250 °C": "no growth of NiSi2, with solid Si3N4 favoured", "275 to 450 °C": "no growth of NiSi2, with solid SiO2 favoured", "475 to 625 °C": "self-limited growth, off the film's composition, with solid SiO2 favoured", "650 °C": "self-limited growth, off the film's composition; a dose converts or removes nearly all of the main solid within reach, so the amounts may depend on that assumed depth"}, "°C": [100, 150, 200, 250, 300, 350, 400], "Ni in a cycle": [0, 0, 0.01, 0.043, 0, 0.0056, 0.018], "Si in a cycle": [0, 0, 0.0065, 0, 0.047, 0.0065, 0.018], "Ni from the precursor alone, with no sink for its carbon": [0, 0, 0, 0, 0, 0, 0], "Ni from the precursor alone, if its residues can form solids, and its carbon graphite, with no barrier": [0, 0, 0, 0, 0, 0, 0], "still_changing_in_the_last_cycle": "225 and 275 °C", "earlier_cycles_that_did_grow_where_the_last_doesn't,_if_ten_or_more": {"300 °C": 37, "325 °C": 23, "350 °C": 16, "375 °C": 12, "400 °C": 11}, "C left in broken ligands by its first dose": [14, 14, 16, 18, 14, 13, 12], "at_400_°C_where_the_cycles_give_no_growth": {"left_on_each_nm2": {"O*": 11, "Cl*": 0.96, "Si*": 0.078}, "most_limiting_step": "OH* + H* → H2O*, in the dose and purge of H2. Its barrier on the bare face is 1.65 eV. Made ten times faster both ways, it raises the growth a few cycles later from 0.018 to 0.21, the most of 18 tried that pile up no residue. Over the last 20 of 200 more cycles the mean growth is 0.24 with that haste, and 0.018 without."}}, "r²SCAN+rVV10": {"outcomes": {"50 to 250 °C": "no growth of NiSi2, with solid Si3N4 favoured", "275 to 400 °C": "no growth of NiSi2, with solid SiO2 favoured", "425 to 625 °C": "self-limited growth, off the film's composition, with solid SiO2 favoured", "650 °C": "self-limited growth, off the film's composition, with solid C favoured"}, "°C": [100, 150, 200, 250, 300, 350, 400], "Ni in a cycle": [0, 0.0066, 0.032, 0.013, 0.025, 0.056, 0.12], "Si in a cycle": [0, 0, 0.009, 0, 0, 0.024, 0.095], "Ni from the precursor alone, with no sink for its carbon": [0, 0, 0, 0, 0, 0, 0], "Ni from the precursor alone, if its residues can form solids, and its carbon graphite, with no barrier": [0, 0, 0, 0, 0, 0, 0], "still_changing_in_the_last_cycle": "225 to 275, 375 and 575 °C", "earlier_cycles_that_did_grow_where_the_last_doesn't,_if_ten_or_more": {"250 °C": 10, "275 °C": 29, "300 °C": 24, "325 °C": 17, "350 °C": 12, "375 °C": 10, "400 °C": 15}, "C left in broken ligands by its first dose": [13, 15, 18, 18, 18, 16, 14], "at_400_°C_where_the_cycles_give_no_growth": {"left_on_each_nm2": {"O*": 11, "Cl*": 2.0}, "most_limiting_step": "OH* + H* → H2O*, in the dose and purge of H2. Its barrier on the bare face is 1.85 eV. Made ten times faster both ways, it raises the growth a few cycles later from 0.12 to 0.44, the most of 16 tried that pile up no residue. Over the last 20 of 200 more cycles the mean growth is 0.79 with that haste, and 0.12 without."}}, "optB88-vdW": {"outcomes": {"50 to 250 °C": "no growth of NiSi2, with solid Si3N4 favoured", "275 to 575 °C": "no growth of NiSi2, with solid SiO2 favoured", "600 to 650 °C": "self-limited growth, off the film's composition, with solid SiO2 favoured"}, "°C": [100, 150, 200, 250, 300, 350, 400], "Ni in a cycle": [0, 0, 0.0088, 0.03, 0, 0, 0], "Si in a cycle": [0, 0, 0, 0.0066, 0.037, 0, 0.01], "Ni from the precursor alone, with no sink for its carbon": [0, 0, 0, 0, 0, 0, 0], "Ni from the precursor alone, if its residues can form solids, and its carbon graphite, with no barrier": [0, 0, 0, 0, 0, 0, 0], "still_changing_in_the_last_cycle": "200, 300 to 325 and 400 °C", "earlier_cycles_that_did_grow_where_the_last_doesn't,_if_ten_or_more": {"325 °C": 30, "350 °C": 20, "375 °C": 14, "400 °C": 11}, "C left in broken ligands by its first dose": [14, 14, 14, 16, 18, 14, 13], "at_400_°C_where_the_cycles_give_no_growth": {"left_on_each_nm2": {"O*": 11, "Cl*": 1.9}, "most_limiting_step": "OH* + H* → H2O*, in the dose and purge of H2. Its barrier on the bare face is 1.77 eV. Made ten times faster both ways, it raises the growth a few cycles later from 0.0029 to 0.0073, the most of 19 tried that pile up no residue. Over the last 20 of 200 more cycles the mean growth is 0.0073 with that haste, and 0.0029 without."}}, "RPBE": {"outcomes": {"50 to 150 °C": "no growth of NiSi2", "175 to 300 °C": "no growth of NiSi2, with solid Si3N4 favoured", "325 °C": "no growth of NiSi2, with solid SiO2 favoured", "350 °C": "no growth of NiSi2, with solid C favoured", "375 to 450 °C": "no growth of NiSi2, with solid SiO2 favoured", "475 to 575 °C": "no growth of NiSi2, with solid C favoured", "600 to 650 °C": "self-limited growth, off the film's composition, with solid C favoured"}, "°C": [100, 150, 200, 250, 300, 350, 400], "Ni in a cycle": [0, 0, 0, 0, 0.0053, 0.014, 0], "Si in a cycle": [0, 0, 0, 0, 0, 0.012, 0], "Ni from the precursor alone, with no sink for its carbon": [0, 0, 0, 0, 0, 0.012, 0.005], "Ni from the precursor alone, if its residues can form solids, and its carbon graphite, with no barrier": [0, 0, 0, 0, 0, 0.011, 0], "still_changing_in_the_last_cycle": "350, 400 and 475 °C", "earlier_cycles_that_did_grow_where_the_last_doesn't,_if_ten_or_more": {"400 °C": 39}, "C left in broken ligands by its first dose": [0, 0, 0.046, 0.91, 2.3, 3.5, 4.4], "at_400_°C_where_the_cycles_give_no_growth": {"left_on_each_nm2": {"O*": 6.9, "Ni*": 4.8, "Ni(cyclo[CCHCHCHCH])*": 0.87, "OH*": 0.13}, "most_limiting_step": "The face is still slowly filling with O, of which the doses remove less than they bring."}}, "rev-vdW-DF2, if every adsorbate crowds every other": {"50 to 500 °C": "no growth of NiSi2, with solid Si3N4 favoured", "525 to 600 °C": "no growth of NiSi2, with solid C favoured", "625 °C": "self-limited growth, off the film's composition, with solid C favoured", "650 °C": "self-limited growth, off the film's composition, with solid C favoured; the precursor by itself deposits more if its residues can form Ni3C (which is unstable to its elements at 300 °C, and so stands for an impure film)"}, "rev-vdW-DF2, if a metal atom can join or leave the film with one halogen, as at a kink": {"50 to 250 °C": "no growth of NiSi2, with solid Si3N4 favoured", "275 to 450 °C": "no growth of NiSi2, with solid SiO2 favoured", "475 to 625 °C": "self-limited growth, off the film's composition, with solid SiO2 favoured", "650 °C": "self-limited growth, off the film's composition; a dose converts or removes nearly all of the main solid within reach, so the amounts may depend on that assumed depth"}}, "one_simulated_cycle": {"about": "Cycle 100 of rev-vdW-DF2's simulation at 475 °C, on each nm². Only the largest amounts are given.", "doses": [{"dose": "NiCp(NO)", "gases_given_off_less_taken_up": {"NiCp(NO)(g)": -0.18, "CpH(g)": 0.075, "NH3(g)": 0.0061, "NO(g)": 0.0056}, "left_after_its_purge": {"O*": 10, "Ni*": 0.27, "CHCHC*": 0.18, "N*": 0.17, "cyclo[CCHCHCHCH]*": 0.091}, "change_in_solids": {"Ni2Si(s)": 0.081, "Ni3Si2(s)": -0.045, "NiSi(s)": -0.023}}, {"dose": "SiCl4", "gases_given_off_less_taken_up": {"SiCl4(g)": -1.5, "SiCl2(g)": 1.4, "HCl(g)": 0.0087}, "left_after_its_purge": {"O*": 10, "Cl*": 3.2, "CHCHC*": 0.18, "N*": 0.17, "Ni*": 0.16, "cyclo[CCHCHCHCH]*": 0.099}, "change_in_solids": {"Ni3Si2(s)": 0.053, "NiSi(s)": 0.027}}, {"dose": "H2", "gases_given_off_less_taken_up": {"HCl(g)": 3.2, "H2(g)": -2.1, "H2O(g)": 0.17, "NH3(g)": 0.17, "CpH(g)": 0.094, "C2H2(g)": 0.007, "CH3CHCH2(g)": 0.0062}, "left_after_its_purge": {"O*": 10, "CHCHC*": 0.18, "Ni*": 0.16}, "change_in_solids": {}}]}, "simulated_window_up_to_400_°C": {"rev-vdW-DF2": "none", "r²SCAN+rVV10": "none", "optB88-vdW": "none", "RPBE": "none", "agreement": "No functional has one.", "rev-vdW-DF2, if every adsorbate crowds every other": "none", "rev-vdW-DF2, if a metal atom can join or leave the film with one halogen, as at a kink": "none"}}